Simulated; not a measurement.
{"formula": "K3Ce2NpSe6", "space_group": "C2/m", "property": "effective masses", "method": {"name": "r²SCAN+rVV10 without spin–orbit coupling or phonons, as the bare bands' conductivity masses, averaged over each edge's carriers at 300 K", "program": "The DFT code and BoltzTraP2 26.3.1"}, "notes": ["A carrier's mass is the harmonic mean over directions.", "The distance to the next band is the least at one k-point, among the states within 0.1 eV of the edge.", "A density-of-states mass is that of one band with both spins which would hold as many carriers.", "The moments are held in their order, which a real crystal may have lost at 300 K. Another order, even of nearly the same energy, can halve or double a heavy mass.", "Values are capped at 50 mₑ. A heavier mass is only rough, and the interpolation's noise can make it far too light.", "In reality an actinide's 5f bands are much changed by spin–orbit coupling and by correlation, which are left out, so the figures for any edge that is made of them are only a rough guide.", "Coordinates of k are in the reciprocal axes of the conventional cell.", "The remaining notes are on the crystal's structure and ground state.", "r²SCAN leaves the 4f electron of trivalent Ce at the Fermi level, which can make an insulator a metal. A partly filled 4f shell has several states in r²SCAN, and a calculation can end in one that is up to 0.1 eV per atom above the lowest.", "A partly filled 5f shell has several states in r²SCAN, and a calculation can end in one that is up to 0.1 eV per atom above the lowest, with another gap and another ranking of the magnetic orders.", "The ground state's moments on neptunium are the spins alone, without the orbital moments that spin–orbit coupling brings. The real moments on neptunium, and their order, may be quite different, or they may vanish.", "r²SCAN puts the filled 5f levels of neptunium too high and the empty ones too low, so the real gap may be much wider than r²SCAN's.", "r²SCAN+rVV10 can choose the wrong magnetic order, or give one to a crystal that really has none."], "caution": "Some of these results are doubtful; see the notes after them.", "structure": {"cell": {"a": 7.533, "b": 13.048, "c": 7.938, "beta": 108.44}, "sites": [["K", "2a", 0, 0, 0], ["K", "4g", 0, 0.3326, 0], ["Ce", "4h", 0, 0.1666, 0.5], ["Np", "2d", 0, 0.5, 0.5], ["Se", "4i", 0.2408, 0, 0.7131], ["Se", "8j", 0.2361, 0.3348, 0.713]], "relaxed_in": "r²SCAN+rVV10", "starting_structure": "a calculated one from the Alexandria database"}, "values": {"electron_mass_mₑ": 3.9, "electron_masses_by_direction_mₑ": {"at 3° from the normal to the ab plane": 3.3, "at 3° from a": 4.3, "along b": 4.3}, "electron_density_of_states_mass_mₑ": 2.9, "effective_density_of_conduction_states_at_300_K_per_cm3": 1.2e+20, "conduction_bottom_at": "zone-boundary point k = (0, 1, 0)", "distance_to_the_next_conduction_band_of_its_spin_eV": 0.0, "distance_to_the_conduction_bottom_of_the_other_spin_eV": 0.28, "hole_mass_mₑ": "over 50", "hole_masses_by_direction_mₑ": {"along b": "over 50", "along a": "over 50", "normal to the ab plane": "over 50"}, "hole_density_of_states_mass_mₑ": 17, "effective_density_of_valence_states_at_300_K_per_cm3": 1.8e+21, "valence_top_at": "zone-boundary point k = (0, 0, 0.5)", "distance_to_the_next_valence_band_of_its_spin_eV": 0.0, "distance_to_the_valence_top_of_the_other_spin_eV": 1.66}, "ground_state": {"method": "r²SCAN+rVV10", "program": "dft", "energy_above_hull_meV_per_atom": 0, "magnetic_order": "ferromagnetic", "kind_of_order_is_decided_in_this_method": false}, "notes_on_the_results": {"notes": ["Holes, whose edge lies at the zone-boundary point k = (0, 0, 0.5): 71 mₑ along b, 72 along a and 2000 normal to the ab plane, with a harmonic mean of 110. Their density-of-states mass, that of one band with both spins which would hold as many carriers as all their valleys do, is 17.0 mₑ. At the edge's own wavevector, the next band of its spin lies 0.08 eV lower. Among the states within 0.1 eV of the edge, that vertical distance falls to zero. The other spin's edge lies about 1.66 eV lower.", "HSE06 puts the valence top at Γ, so the holes' masses may differ from these.", "The gap of these bands, 0.85 eV, is well under HSE06's, 2.05, so their edges may be other states than the real ones, or have other shapes.", "The conduction band may be cerium's 4f, which r²SCAN misplaces.", "The remaining notes are on the crystal's structure and ground state.", "The magnetic order is undecided, since the lowest states are too close to rank with confidence.", "The gap depends on the order: in r²SCAN+rVV10 and on the same k-points, another state, with opposed spins and no net moment, has a gap that is 0.05 eV wider."], "on_the_method": {"known_error": "We have no test on magnets or on bands as narrow as its electrons' and holes', whose masses depend strongly on the functional, and whose real carriers often hop as small polarons."}}, "run_times": {"this_property": ["r²SCAN+rVV10 single point with band energies, 6 runs (12 atoms, 108 k-points, spin-polarised): from 63 s (bands at 53 k-points) to 4.0 min (bands at 320 k-points) on 16 vCPUs, summing to 15 min.", "BoltzTraP2, band interpolation and Boltzmann transport (12 atoms, 14 bands, 532 irreducible k-points): 7 s on 4 vCPUs (AMD EPYC).", "Together these used 4.1 vCPU-hours."]}}